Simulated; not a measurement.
{"series": "added HBr (1/4 for each (1×1) cell), on bare (100) faces of the class: group IV", "what_changes": "the material, and with it the slab's cell and thickness", "about": "These values are gathered from the members' own records, and the series may have further members that aren't given here. A pair of members is compared in the methods that have both. The methods disagree on it if two put it in opposite orders, each by more than any stated margin, and it's otherwise too close to tell if one is within that margin. Signs are counted likewise. A percentage is null where the mean size is within the margin. Agreement between methods doesn't show that they're right.", "quantities": [{"quantity": "the mean energy of HBr(g) → HBr(surface, split or whole), in eV", "methods_and_checks": ["r²SCAN+rVV10, on the lowest structures that a search on learned potentials and DFT's relaxations found. A mean or a change counts from the starting surface. RPBE, rev-vdW-DF2 and HSE06 are single points on the r²SCAN+rVV10 structures and lattice, and of those only rev-vdW-DF2 has dispersion. The cell keeps the untreated lattice, so a modified layer can be strained. Energies have no zero-point, thermal or spin–orbit terms, and none is a barrier. Against measurements, r²SCAN+rVV10 overbound atoms on metals by a mean 12% of their bonds (28% for halogens), where RPBE erred by 5%, and its shifts of levels were off by 38%. Both missed our marks. No binding energy was checked on a semiconductor."], "members": [{"member": "bare Ge(100), with buckled dimers (p(2×2)), at 1.6 per nm²", "note": "The added atoms lie on the surface, and break none of its back bonds. Still whole: 0 of the 2 HBr.", "r²SCAN+rVV10": -2.16, "RPBE": -1.47, "rev-vdW-DF2": -1.79, "HSE06": -1.94}, {"member": "bare Si(100), with buckled dimers (p(2×2)), at 1.7 per nm²", "note": "The added atoms lie on the surface, and break none of its back bonds. Still whole: 0 of the 2 HBr.", "r²SCAN+rVV10": -3.03, "RPBE": -2.4, "rev-vdW-DF2": -2.76, "HSE06": -2.84}], "agreement": {"margin": 0.03, "all methods": {"on_each_member's_sign": {"agree": 2, "disagree": 0}, "on_each_pair's_order": {"agree": 1, "disagree": 0}}, "RPBE against r²SCAN+rVV10": {"on_each_member's_sign": {"agree": 2, "disagree": 0}, "on_each_pair's_order": {"agree": 1, "disagree": 0}, "mean_difference": 0.66, "mean_absolute_difference_as_percent_of_the_mean_size": 25.4, "mean_absolute_difference_in_changes_between_members_as_percent_of_their_mean_size": 6.9}, "rev-vdW-DF2 against r²SCAN+rVV10": {"on_each_member's_sign": {"agree": 2, "disagree": 0}, "on_each_pair's_order": {"agree": 1, "disagree": 0}, "mean_difference": 0.32, "mean_absolute_difference_as_percent_of_the_mean_size": 12.3, "mean_absolute_difference_in_changes_between_members_as_percent_of_their_mean_size": 11.5}, "HSE06 against r²SCAN+rVV10": {"on_each_member's_sign": {"agree": 2, "disagree": 0}, "on_each_pair's_order": {"agree": 1, "disagree": 0}, "mean_difference": 0.205, "mean_absolute_difference_as_percent_of_the_mean_size": 7.9, "mean_absolute_difference_in_changes_between_members_as_percent_of_their_mean_size": 3.4}}}, {"quantity": "the rise of the vacuum level over the slab's inside, in eV", "methods_and_checks": ["r²SCAN+rVV10, on the lowest structures that a search on learned potentials and DFT's relaxations found. A mean or a change counts from the starting surface. RPBE, rev-vdW-DF2 and HSE06 are single points on the r²SCAN+rVV10 structures and lattice, and of those only rev-vdW-DF2 has dispersion. The cell keeps the untreated lattice, so a modified layer can be strained. Energies have no zero-point, thermal or spin–orbit terms, and none is a barrier. Against measurements, r²SCAN+rVV10 overbound atoms on metals by a mean 12% of their bonds (28% for halogens), where RPBE erred by 5%, and its shifts of levels were off by 38%. Both missed our marks. No binding energy was checked on a semiconductor."], "members": [{"member": "bare Ge(100), with buckled dimers (p(2×2)), at 1.6 per nm²", "r²SCAN+rVV10": 0.42, "RPBE": 0.46, "rev-vdW-DF2": 0.46, "HSE06": 0.47}, {"member": "bare Si(100), with buckled dimers (p(2×2)), at 1.7 per nm²", "r²SCAN+rVV10": 0.12, "RPBE": 0.14, "rev-vdW-DF2": 0.14, "HSE06": 0.15}], "agreement": {"margin": 0.03, "all methods": {"on_each_member's_sign": {"agree": 2, "disagree": 0}, "on_each_pair's_order": {"agree": 1, "disagree": 0}}, "RPBE against r²SCAN+rVV10": {"on_each_member's_sign": {"agree": 2, "disagree": 0}, "on_each_pair's_order": {"agree": 1, "disagree": 0}, "mean_difference": 0.03, "mean_absolute_difference_as_percent_of_the_mean_size": 11.1, "mean_absolute_difference_in_changes_between_members_as_percent_of_their_mean_size": 6.7}, "rev-vdW-DF2 against r²SCAN+rVV10": {"on_each_member's_sign": {"agree": 2, "disagree": 0}, "on_each_pair's_order": {"agree": 1, "disagree": 0}, "mean_difference": 0.03, "mean_absolute_difference_as_percent_of_the_mean_size": 11.1, "mean_absolute_difference_in_changes_between_members_as_percent_of_their_mean_size": 6.7}, "HSE06 against r²SCAN+rVV10": {"on_each_member's_sign": {"agree": 2, "disagree": 0}, "on_each_pair's_order": {"agree": 1, "disagree": 0}, "mean_difference": 0.04, "mean_absolute_difference_as_percent_of_the_mean_size": 14.8, "mean_absolute_difference_in_changes_between_members_as_percent_of_their_mean_size": 6.7}}}]}